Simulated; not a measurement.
{"formula": "C12H11N3OS", "space_group": "P-1", "property": "electric field gradients and quadrupole couplings", "method": {"name": "r²SCAN+rVV10", "program": "dft", "known_error": "In our tests on 74 crystals, 83 quadrupole couplings of various elements lay typically 10% from the measured ones, and within 25% four times in five, though small ones can be far off."}, "notes": ["The gradients are for atoms at rest. Vzz is the tensor's principal value of largest size. A coupling is the size of eQVzz/h, for the isotope's tabulated quadrupole moment Q (Stone, IAEA, INDC(NDS)-0833, 2021). A site's number counts its element's sites in the structure's order.", "Our tests had no ²H, and no ¹⁴N in a molecule. Where water or a CH₃, NH₃ or NH₄ group turns, a measured coupling is an average, and can be far smaller.", "The remaining notes are on the crystal's structure and ground state.", "In a crystal of molecules, the gap in r²SCAN+rVV10 was typically 35 to 45% narrower than by G₀W₀ in our tests."], "structure": {"cell": {"a": 3.733, "b": 10.534, "c": 14.204, "alpha": 75.49, "beta": 83.19, "gamma": 79.43}, "sites": [["C", "2i", 0.0028, 0.1752, 0.222], ["C", "2i", 0.0114, 0.3329, 0.7449], ["C", "2i", 0.0592, 0.7303, 0.6397], ["C", "2i", 0.1202, 0.7168, 0.7368], ["C", "2i", 0.1227, 0.1486, 0.4108], ["C", "2i", 0.1654, 0.707, 0.1585], ["C", "2i", 0.184, 0.2297, 0.6908], ["C", "2i", 0.2127, 0.6281, 0.5834], ["C", "2i", 0.2191, 0.8323, 0.1061], ["C", "2i", 0.2425, 0.0481, 0.3619], ["C", "2i", 0.3954, 0.8329, 0.0124], ["C", "2i", 0.4764, 0.7085, -0.0055], ["H", "2i", 0.0491, 0.8184, 0.8529], ["H", "2i", 0.0852, 0.2546, 0.6179], ["H", "2i", 0.1267, 0.1315, 0.7284], ["H", "2i", 0.1388, 0.9198, 0.1354], ["H", "2i", 0.1699, 0.1342, 0.4868], ["H", "2i", 0.2657, 0.6255, 0.7786], ["H", "2i", 0.325, 0.4333, 0.5823], ["H", "2i", 0.3869, 0.953, 0.3995], ["H", "2i", 0.3873, 0.3201, 0.0701], ["H", "2i", 0.4801, 0.2255, 0.6816], ["H", "2i", 0.4603, 0.921, 0.9597], ["O", "2i", 0.3635, 0.6631, 0.5006], ["N", "2i", 0.0115, 0.4592, 0.7117], ["N", "2i", 0.185, 0.0597, 0.2689], ["N", "2i", 0.1894, 0.4988, 0.6227], ["S", "2i", 0.3358, 0.5906, 0.0909]], "relaxed_in": "r²SCAN+rVV10", "starting_structure": "a measured one from the Crystallography Open Database"}, "values": {"sites": {"C1": {"Vzz_1e21_V_per_m2": 2.99, "asymmetry": 0.56}, "C2": {"Vzz_1e21_V_per_m2": 2.37, "asymmetry": 0.25}, "C3": {"Vzz_1e21_V_per_m2": 2.88, "asymmetry": 0.52}, "C4": {"Vzz_1e21_V_per_m2": 3.17, "asymmetry": 0.15}, "C5": {"Vzz_1e21_V_per_m2": 3.01, "asymmetry": 0.14}, "C6": {"Vzz_1e21_V_per_m2": -2.08, "asymmetry": 0.52}, "C7": {"Vzz_1e21_V_per_m2": 1.03, "asymmetry": 0.72}, "C8": {"Vzz_1e21_V_per_m2": 3.19, "asymmetry": 0.51}, "C9": {"Vzz_1e21_V_per_m2": 2.26, "asymmetry": 0.18}, "C10": {"Vzz_1e21_V_per_m2": 2.91, "asymmetry": 0.53}, "C11": {"Vzz_1e21_V_per_m2": 2.02, "asymmetry": 0.05}, "C12": {"Vzz_1e21_V_per_m2": -2.28, "asymmetry": 0.01}, "H1": {"Vzz_1e21_V_per_m2": 2.75, "asymmetry": 0.07, "isotope": "2H", "quadrupole_coupling_size_MHz": 0.19, "highest_NQR_line_MHz": 0.146}, "H2": {"Vzz_1e21_V_per_m2": 2.69, "asymmetry": 0.04, "isotope": "2H", "quadrupole_coupling_size_MHz": 0.186, "highest_NQR_line_MHz": 0.141}, "H3": {"Vzz_1e21_V_per_m2": 2.79, "asymmetry": 0.06, "isotope": "2H", "quadrupole_coupling_size_MHz": 0.192, "highest_NQR_line_MHz": 0.147}, "H4": {"Vzz_1e21_V_per_m2": 2.87, "asymmetry": 0.08, "isotope": "2H", "quadrupole_coupling_size_MHz": 0.199, "highest_NQR_line_MHz": 0.153}, "H5": {"Vzz_1e21_V_per_m2": 2.9, "asymmetry": 0.06, "isotope": "2H", "quadrupole_coupling_size_MHz": 0.2, "highest_NQR_line_MHz": 0.153}, "H6": {"Vzz_1e21_V_per_m2": 2.84, "asymmetry": 0.07, "isotope": "2H", "quadrupole_coupling_size_MHz": 0.196, "highest_NQR_line_MHz": 0.151}, "H7": {"Vzz_1e21_V_per_m2": 2.8, "asymmetry": 0.21, "isotope": "2H", "quadrupole_coupling_size_MHz": 0.193, "highest_NQR_line_MHz": 0.155}, "H8": {"Vzz_1e21_V_per_m2": 2.79, "asymmetry": 0.08, "isotope": "2H", "quadrupole_coupling_size_MHz": 0.193, "highest_NQR_line_MHz": 0.148}, "H9": {"Vzz_1e21_V_per_m2": 2.96, "asymmetry": 0.08, "isotope": "2H", "quadrupole_coupling_size_MHz": 0.205, "highest_NQR_line_MHz": 0.158}, "H10": {"Vzz_1e21_V_per_m2": 2.81, "asymmetry": 0.04, "isotope": "2H", "quadrupole_coupling_size_MHz": 0.194, "highest_NQR_line_MHz": 0.148}, "H11": {"Vzz_1e21_V_per_m2": 2.93, "asymmetry": 0.06, "isotope": "2H", "quadrupole_coupling_size_MHz": 0.202, "highest_NQR_line_MHz": 0.155}, "O": {"Vzz_1e21_V_per_m2": -14.2, "asymmetry": 0.38, "isotope": "17O", "quadrupole_coupling_size_MHz": 8.81, "highest_NQR_line_MHz": 2.57}, "N1": {"Vzz_1e21_V_per_m2": -9.8, "asymmetry": 0.66, "Vzz_axis": "at 42° to its shortest bond (to C)", "isotope": "14N", "quadrupole_coupling_size_MHz": 4.84, "highest_NQR_line_MHz": 4.43}, "N2": {"Vzz_1e21_V_per_m2": -10.0, "asymmetry": 0.37, "Vzz_axis": "at 58° to its shortest bond (to C)", "isotope": "14N", "quadrupole_coupling_size_MHz": 4.95, "highest_NQR_line_MHz": 4.18}, "N3": {"Vzz_1e21_V_per_m2": -7.48, "asymmetry": 0.71, "Vzz_axis": "at 89° to the line to its nearest atom, an H", "isotope": "14N", "quadrupole_coupling_size_MHz": 3.7, "highest_NQR_line_MHz": 3.43}, "S": {"Vzz_1e21_V_per_m2": 16.2, "asymmetry": 0.55, "isotope": "33S", "quadrupole_coupling_size_MHz": 27.2, "highest_NQR_line_MHz": 14.3}}}, "ground_state": {"method": "r²SCAN+rVV10", "program": "dft", "energy_above_hull_meV_per_atom": 255, "magnetic_order": "none"}, "notes_on_the_results": {"notes": ["By Löwdin's projections, N1's p orbital along the axis of Vzz holds 1.57 electrons, and the two across it 1.11 each on average; N2's p orbital along the axis of Vzz holds 1.62 electrons, and the two across it 1.13 each on average; N3's p orbital along the axis of Vzz holds 1.55 electrons, and the two across it 1.19 each on average. These counts move charge from anions to cations, so they compare only between sites with like neighbours, and to about 0.03 electron. In our tests such counts followed large changes of a gradient, but not always those of about 10%.", "The remaining notes are on the crystal's structure and ground state.", "Its volume ends 7% smaller than in the measured structure from which it began. The calculation leaves out thermal and zero-point expansion."]}, "run_times": {"this_property": ["r²SCAN+rVV10 single point with electric field gradients (56 atoms, 84 k-points): 22 s on 16 vCPUs (AMD EPYC).", "r²SCAN+rVV10 single point (56 atoms, 84 k-points): 38 s on 16 vCPUs (AMD EPYC).", "Together these used 16 vCPU-minutes."]}}